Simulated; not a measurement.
{"fragment": "CH3C(CH2)NCH2", "formula": "C4H7N", "face": "NiSi(010)", "about": "Part of a network of reactions for the thermal atomic layer deposition of NiSi on itself. The slab was cut from the crystal at rev-vdW-DF2's lattice (a = 5.156, b = 3.364, c = 5.600 Å), and is 6.7 Å thick, with its lowest 40% of atoms held and Ni and Si outermost. In rev-vdW-DF2 its surface energy is 16% above that of the lowest face that was tried, (111), at chemical potentials midway between those of the film's equilibria with its two neighbouring solids. In rev-vdW-DF2's tests of this slab with Cl, CO and an adatom, a finer k-mesh than the energies' moved an energy of adsorption by up to 0.01 eV (0.9%), a wider cell (where the site was the same) by 0.05 eV (3.9%), and more held layers by 0.03 eV (2.3%), where the percentages are of those energies' mean size. Large adsorbates in the wide cell also shift the top atoms sideways, by up to 0.5 Å, which those tests don't cover. ", "method": "Plane-wave PAW DFT. rev-vdW-DF2 made the structures and vibrations, from starts that learned potentials proposed, and r²SCAN+rVV10, optB88-vdW and RPBE are single points on those structures. optB88-vdW is close kin to rev-vdW-DF2, so their agreement shows little, and RPBE has no dispersion, so it binds large fragments too weakly. A star marks what is adsorbed. Each fragment is alone in its cell on a clean face, where a film that grows is crowded and rough. Energies are electronic, with no zero-point energy unless they say so. The slab is Ni40Si40, with its lowest 32 atoms held, in a cell of 1.16 nm² by 25 Å, with a dipole correction. Its k-mesh is 2×2 shifted for structures and 3×3 shifted for energies, which are extrapolated from a Gaussian smearing of 0.2 eV. Each energy had a search for lower electronic states. rev-vdW-DF2's also tested for a magnet, and the other methods have spin only where it found one. Free molecules and solids were relaxed in rev-vdW-DF2 too, in cells and meshes of their own, and each method has one cutoff for them and the slab. Atoms count as bonded within 1.22 times the sum of their covalent radii plus 0.1 Å, and hollows of different stacking aren't told apart. Wavenumbers are with the slab held still, so by the reduced mass the stretch of a bond to one of its atoms is too low, by up to about half where that atom is much the lighter.", "search": "The learned potential PET-MAD relaxed 112 starts, which were made by docking it at random sites. It then tried 96 changes to the lowest. Another learned potential relaxed 144 more starts. DFT relaxed 3 of the proposed structures.", "known_errors": ["Against 9 binding energies of H, O and small molecules on Ru, Rh and Ir, derived from measurements, the mean absolute error was 0.33 eV (29% of the mean size) in rev-vdW-DF2, 0.49 (43%) in r²SCAN+rVV10, 0.33 (29%) in optB88-vdW and 0.29 (25%) in RPBE. In rev-vdW-DF2, all of them were too strong. RPBE's error is mostly that of NH₃ and two alkanes, which it binds too weakly or not at all. In rev-vdW-DF2, 7 differences between them of over 0.2 eV (0.61 on average) were 25% off, and 100% had the right sign. So rev-vdW-DF2 missed our pass mark (0.2 eV and 25%, with differences under 50% off and 85% right in sign). Trends between faces are barely tested. No measured case had a halogen, a precursor or a large ligand, or was on Mo or a compound.", "A random 75 early fragments were searched again, about three times as hard and from another seed. In rev-vdW-DF2 that found a state over 0.1 eV lower (3% of a mean formation energy) in 6 of them, by at most 0.8 eV. The larger ones among them had had about 50 to 65 starts on PET-MAD, where later ones have 112."], "first_starts_that_became_something_else_on_PET-MAD": {"CH3C(CH3)NCH*": 2}, "adsorption_energy_eV": {"reaction": "CH3C(CH2)NCH2(g) → CH3C(CH2)NCH2*", "rev-vdW-DF2": -3.47, "r²SCAN+rVV10": -4.01, "optB88-vdW": -3.43, "RPBE": -2.14, "range": "1.87 eV, 57% of their mean size (0.58 eV without RPBE)", "signs": "agree"}, "formation_energy_eV": {"reaction": "4 CH4(g) + NH3(g) → CH3C(CH2)NCH2* + 6 H2(g)", "rev-vdW-DF2": 2.04, "r²SCAN+rVV10": 2.19, "optB88-vdW": 2.0, "RPBE": 3.86, "range": "1.86 eV, 74% of their mean size (0.19 eV without RPBE)", "signs": "agree"}, "desorption": {"about": "Whole, by detailed balance with an ideal gas, assuming that every collision sticks with no barrier, on 15 sites a nm². It may react sooner. The adsorbate's atoms vibrate harmonically on a rigid slab, with imaginary modes and those under 50 cm⁻¹ raised to that, which understates the entropy of what is loosely bound.", "°C": [200, 300, 400], "rev-vdW-DF2_zero_point_change_on_adsorbing_eV": 0.07, "free_energy_of_adsorption_at_10_Pa_eV": {"rev-vdW-DF2": [-1.96, -1.66, -1.36], "r²SCAN+rVV10": [-2.49, -2.19, -1.89], "optB88-vdW": [-1.92, -1.62, -1.31], "RPBE": [-0.63, -0.33, -0.02]}, "log10_rate_constant_per_s": {"rev-vdW-DF2": [-16.9, -10.6, -6.2], "r²SCAN+rVV10": [-22.6, -15.3, -10.2], "optB88-vdW": [-16.5, -10.3, -5.9], "RPBE": [-2.7, 1.1, 3.7], "range": [19.9, 16.4, 13.9], "range_without_RPBE": [6.1, 5.0, 4.3]}}, "in_rev-vdW-DF2": {"bonded": "C to 1 Si (×2); N to 1 Si", "bonds_to_the_slab_Å": {"C1–Si(s)": [1.97], "N4–Si(s)": [1.88], "C6–Si(s)": [1.99]}, "own_bonds_Å": {"C1–N4": 1.47, "N4–C5": 1.32, "C5–C6": 1.47, "C5–C9": 1.5}, "bader_charge_e": -1.39, "bader_charges_e": {"C1": -0.28, "N4": -1.4, "C5": 0.56, "C6": -0.55, "C9": 0.01}, "work_function_eV": {"clean": 5.01, "with_it": 4.01}, "largest_move_of_a_slab_atom_Å": 0.19, "wavenumbers_cm-1": "85 121 133 186 245 304 332 394 457 529 562 603 701 716 828 946 963 995 1036 1088 1143 1184 1266 1346 1389 1400 1419 1441 1508 2886 2913 2934 2987 3021 3030 3050", "poses_and_their_eV_above_it_on_the_structures_mesh": [["C to 1 Si (×2); N to 1 Si", 0.0], ["C to 1 Si (×2); N to 1 Si", 0.07]], "structure_Å": "C1 0.00 0.00 1.72; H2 -0.94 0.55 1.92; H3 0.67 0.14 2.58; N4 -0.32 -1.42 1.52; C5 0.24 -2.41 2.17; C6 -0.11 -3.79 1.80; H7 -1.19 -3.90 1.59; H8 0.21 -4.53 2.55; C9 1.28 -2.17 3.22; H10 2.09 -1.53 2.84; H11 1.72 -3.12 3.55; H12 0.83 -1.67 4.10; Si(s) 0.79 0.77 0.09; Si(s) -1.36 -1.63 -0.04; Si(s) 0.76 -4.19 0.05"}, "run_times": ["a search for a fragment's poses with the learned potential PET-MAD (92 atoms): 662 s on 16 vCPUs (AMD EPYC).", "relaxations with a learned potential, and not DFT (92 atoms): 24 s on one shared H100.", "rev-vdW-DF2 relaxation of a slab, 4 runs (80 to 92 atoms): 40 to 122 s each on 16 vCPUs (AMD EPYC, Intel Xeon).", "rev-vdW-DF2 single point on a slab, with a search for lower electronic states, 3 runs (80 to 92 atoms): 38 to 545 s each on 16 vCPUs (AMD EPYC, Intel Xeon).", "r²SCAN+rVV10 single point on a slab, with a search for lower electronic states, 2 runs (80 to 92 atoms): 139 to 477 s each on 16 vCPUs (AMD EPYC, Intel Xeon).", "optB88-vdW single point on a slab, with a search for lower electronic states, 2 runs (80 to 92 atoms): 35 to 54 s each on 16 vCPUs (AMD EPYC).", "RPBE single point on a slab, with a search for lower electronic states, 2 runs (80 to 92 atoms): 28 to 39 s each on 16 vCPUs (AMD EPYC, Intel Xeon).", "rev-vdW-DF2 force constants of an adsorbate by finite differences in the DFT code, 2 runs (92 atoms): 775 to 839 s each on 16 vCPUs (AMD EPYC, Intel Xeon)."]}